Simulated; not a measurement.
{"formula": "MgSeO4·H2O", "space_group": "C2/c", "property": "electronic permittivity and Born charges", "method": {"name": "HSE06 perturbation theory, with the ions held, on the structure from r²SCAN", "program": "dft", "known_error": "In our tests of HSE06 on 19 crystals without moments, the electronic permittivity was typically 2% from the measured one, and at worst 35% too low, but no tested crystal was molecular or hydrogen-bonded."}, "notes": ["The indices and the reflectance, at normal incidence, hold well below the gap and above the vibrations, and the polarisability is by Clausius and Mossotti's relation. A single permittivity is a mean over directions, and the single index and the reflectance follow from the mean electronic permittivity. The principal indices are listed lowest first, and the birefringence is their spread.", "Tensors have x along a and y in the plane of a and b, and a Born tensor is that of the atom at its site's listed position, with a row for each direction of the field. An element's sites are numbered in the structure's order.", "The structure's stability wasn't tested in HSE06.", "The remaining notes are on the crystal's structure and ground state.", "The gap in r²SCAN is typically 20 to 30% too narrow, by our tests."], "values": {"electronic_permittivity": 2.52, "refractive_index": 1.59, "principal_refractive_indices": [1.56, 1.568, 1.633], "birefringence": 0.073, "reflectance_below_the_gap": 0.052, "electronic_polarisability_Å3_per_formula_unit": 7.76, "electronic_permittivity_tensor": [[2.65, 0, -0.06], [0, 2.46, 0], [-0.06, 0, 2.45]], "born_charges_e": [{"site": "Mg", "mean": 2.26, "tensor": [[2.2, -0.36, 0.08], [-0.33, 2.39, -0.16], [-0.46, -0.14, 2.21]]}, {"site": "H", "mean": 0.67, "tensor": [[1.17, -0.38, -0.16], [-0.21, 0.42, 0.06], [-0.06, 0, 0.43]]}, {"site": "Se", "mean": 3.27, "tensor": [[3.48, 0, -0.28], [0, 3.06, 0], [-0.12, 0, 3.28]]}, {"site": "O1", "mean": -1.23, "tensor": [[-1.63, 0, 0.06], [0, -0.9, 0], [0, 0, -1.15]]}, {"site": "O2", "mean": -1.37, "tensor": [[-1.47, 0.33, 0.43], [0.37, -1.26, -0.33], [0.48, -0.3, -1.39]]}, {"site": "O3", "mean": -1.45, "tensor": [[-1.72, 0.25, -0.19], [0.18, -1.43, 0.39], [-0.13, 0.39, -1.21]]}]}, "structure": {"cell": {"a": 6.954, "b": 8.146, "c": 7.629, "beta": 116.55}, "sites": [["Mg", "4c", 0.25, 0.25, 0], ["H", "8f", 0.0807, 0.0514, 0.7026], ["Se", "4e", 0, 0.4162, 0.25], ["O", "4e", 0, 0.8759, 0.25], ["O", "8f", 0.0176, 0.3029, 0.0815], ["O", "8f", 0.2165, 0.4669, 0.8496]], "relaxed_in": "r²SCAN", "starting_structure": "a calculated one from the Materials Project"}, "ground_state": {"method": "r²SCAN", "program": "dft", "energy_above_hull_meV_per_atom": 0, "magnetic_order": "none"}, "run_times": {"this_property": ["HSE06 single point (18 atoms, 16 k-points): 11 s on 16 vCPUs (AMD EPYC).", "HSE06 DFPT permittivity and Born charges with their ground state (18 atoms, 16 k-points, further k-points of its own for the field's response): 56 s on 16 vCPUs (AMD EPYC).", "Together these used 18 vCPU-minutes."]}}